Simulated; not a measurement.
{"formula": "InGaThBr6", "space_group": "P-31c", "property": "effective masses", "method": {"name": "r²SCAN+rVV10 without spin–orbit coupling or phonons, as the bare bands' conductivity masses, averaged over each edge's carriers at 300 K", "program": "The DFT code and BoltzTraP2 26.3.1"}, "notes": ["A carrier's mass is the harmonic mean over directions.", "The distance to the next band is the least at one k-point, among the states within 0.1 eV of the edge.", "A density-of-states mass gives the effective density of states at 300 K, and can lie under the conductivity mass where a band isn't parabolic.", "Values are capped at 50 mₑ. A heavier mass is only rough, and the interpolation's noise can make it far too light.", "In reality an actinide's 5f bands are much changed by spin–orbit coupling and by correlation, which are left out, so the figures for any edge that is made of them are only a rough guide.", "The remaining notes are on the crystal's structure and ground state.", "The gap of a halide in r²SCAN+rVV10 is typically 25 to 35% too narrow, by our tests.", "With spin–orbit coupling a gap in r²SCAN+rVV10 is usually too narrow, so it needn't be nearer the real one than the gap without."], "caution": "Some of these results are doubtful; see the notes after them.", "values": {"electron_mass_mₑ": "over 50", "electron_masses_by_direction_mₑ": {"in the ab plane": "over 50", "along c": "over 50"}, "electron_density_of_states_mass_mₑ": 20, "effective_density_of_conduction_states_at_300_K_per_cm3": 2.3e+21, "conduction_bottom_at": "Γ", "distance_to_the_next_conduction_band_eV": 0.0, "hole_mass_mₑ": 1.1, "hole_masses_by_direction_mₑ": {"in the ab plane": 0.89, "along c": 2.5}, "hole_density_of_states_mass_mₑ": 1.2, "effective_density_of_valence_states_at_300_K_per_cm3": 3.2e+19, "valence_top_at": "Γ", "distance_to_the_next_valence_band_eV": 0.0}, "structure": {"cell": {"a": 7.721, "c": 13.042}, "sites": [["In", "2b", 0, 0, 0], ["Ga", "2c", "1/3", "2/3", 0.25], ["Th", "2d", "2/3", "1/3", 0.25], ["Br", "12i", 0.0216, 0.3719, 0.6263]], "relaxed_in": "r²SCAN+rVV10", "starting_structure": "a calculated one from the Alexandria database"}, "ground_state": {"method": "r²SCAN+rVV10", "program": "dft", "energy_above_hull_meV_per_atom": 84, "magnetic_order": "none"}, "notes_on_the_results": {"notes": ["Electrons, whose edge lies at Γ: 100 mₑ in the ab plane and 64 along c, with a harmonic mean of 85. Their density-of-states mass, with all bands and valleys, is 20.1 mₑ. At the edge's own wavevector, the next band lies 0.07 eV higher. Among the states within 0.1 eV of the edge, that vertical distance falls to zero.", "HSE06 puts the conduction bottom at M, so the electrons' masses may differ from these.", "The interpolation failed our checks on a uniform k-mesh of 81 points, so these masses are from one of 320, with any finer points near the band edges."], "on_the_method": {"known_error": "We have no test on bands as narrow as its electrons', whose masses depend strongly on the functional, and whose real carriers often hop as small polarons."}}, "run_times": {"this_property": ["r²SCAN+rVV10 single point with band energies, 11 runs (18 atoms, 18 k-points): from 6 s (bands at 16 k-points) to 49 s (bands at 320 k-points) on 16 vCPUs (AMD EPYC), summing to 4.8 min.", "r²SCAN+rVV10 single point with band energies (18 atoms, 18 k-points, bands at 3 k-points): 15 s on 4 vCPUs (Intel Xeon).", "BoltzTraP2, band interpolation and Boltzmann transport, 2 runs (18 atoms, 18 bands): 11 s (115 irreducible k-points) and 52 s (316 irreducible k-points) on 4 vCPUs (AMD EPYC).", "Together these used 81 vCPU-minutes."]}}